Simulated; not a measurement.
{"formula": "MgNi4Sn", "space_group": "F-43m", "property": "Mössbauer parameters", "of": {"nucleus": "119Sn"}, "method": {"name": "r²SCAN", "program": "dft", "known_error": "In our tests its isomer shifts missed 27 measured ones by 0.12 mm/s on average, and its splittings were typically a quarter off, and too large for tin(II)."}, "notes": ["The parameters are for atoms at rest. Velocities are for the γ ray of 23.87 keV.", "The isomer shift is against CaSnO₃ or SnO₂, from the density at the nucleus by a straight line that is fitted to the measured shifts of 27 sites. How well it ranks similar crystals hasn't been tested.", "The values leave out spin–orbit coupling."], "structure": {"cell": {"a": 6.8}, "sites": [["Mg", "4a", 0, 0, 0], ["Ni", "16e", 0.6249, 0.6249, 0.6249], ["Sn", "4c", 0.25, 0.25, 0.25]], "relaxed_in": "r²SCAN", "starting_structure": "a calculated one from the Alexandria database"}, "values": {"sites": {"Sn": {"isomer_shift_mm_per_s": 1.57, "quadrupole_splitting_mm_per_s": 0}}}, "ground_state": {"method": "r²SCAN", "program": "dft", "energy_above_hull_meV_per_atom": 61, "magnetic_order": "none"}, "notes_on_the_results": {"notes": ["By Löwdin's projections, Sn's valence shell holds 1.57 s and 3.29 p electrons. These counts move charge from anions to cations, so they compare only between sites with like neighbours, and to about 0.03 electron. In a few test crystals an s electron was worth about +3.6 mm/s of shift, and a p electron −0.4."]}, "run_times": {"this_property": ["r²SCAN single point with electric field gradients, 2 runs (6 atoms): 12 s (13×13×13 k-mesh) and 13 s (17×17×17 k-mesh) on 4 vCPUs (AMD EPYC).", "r²SCAN single point (6 atoms, 10×10×10 k-mesh): 5 s on 4 vCPUs (AMD EPYC).", "Together these used 2.0 vCPU-minutes."]}}